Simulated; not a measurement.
{"formula": "Ti6AgBi", "space_group": "Amm2", "property": "orbital make-up of the electronic states", "method": {"name": "r²SCAN, with Löwdin's projections of the states", "program": "our DFT code", "known_error": "In our tests on 61 crystals, our DFT code and VASP agreed within 0.05 eV on a centre and 1 point on a share nine times in ten, but another choice of orbitals often changes a share by 10 to 60% of itself, and typically moves a centre by 0.1 eV, or by 0.3 for an early metal's d and 0.7 for a metal's p."}, "notes": ["Our DFT code projects the states on free atoms' orbitals, made orthogonal by Löwdin's method, and our own script averages over energy, so counts and shares are approximate.", "A shell's centre is the mean energy of the middle 80% of its filled states, over all its element's atoms, and its marks are the means around their 10% and 90% points. Its count includes its share of the bonds, so a formally empty shell has one too.", "Energies are from the Fermi level, and states are counted down to −12 eV, or −17 for Ti 3d, Bi 6s and Bi 6p. A shell may have gaps between its marks, so its centre is a mean and needn't be a level. Weight in a distant band can pull a mark far out, and the centre too.", "Densities of states are of both spins, and are converged to about 5%, except beside narrow peaks and in dips. Those at the Fermi level are averaged over about 0.1 eV, so beside a steep edge they take in its tail.", "The rest of the states lies in shells that aren't named, such as most elements' outer s, or in no orbital, as between the atoms. Most metals' empty p shells aren't projected on, so their neighbours' counts and shares take in part of that weight.", "These states are calculated without spin–orbit coupling, which would split Bi 6p.", "The remaining notes are on the crystal's structure and ground state.", "r²SCAN can give a metal moments that are too large, or that the real one lacks, and can choose the wrong order."], "structure": {"cell": {"a": 4.767, "b": 6.198, "c": 9.823}, "sites": [["Ti", "2a", 0, 0, 0], ["Ti", "2b", 0.5, 0, 0.2669], ["Ti", "4d", 0, 0.2427, 0.7313], ["Ti", "4e", 0.5, 0.2273, 0.5462], ["Ag", "2a", 0, 0, 0.4696], ["Bi", "2b", 0.5, 0, 0.8073]], "relaxed_in": "r²SCAN", "starting_structure": "a calculated one from the Alexandria database"}, "values": {"filled_shells": {"Ti 3d": {"electrons_per_atom": 3.0, "centre_eV": -1.26, "lower_mark_eV": -3.6, "upper_mark_eV": -0.3}, "Ag 4d": {"electrons_per_atom": 9.7, "centre_eV": -5.28, "lower_mark_eV": -5.5, "upper_mark_eV": -4.6}, "Bi 6s": {"electrons_per_atom": 1.6, "centre_eV": -12.2, "lower_mark_eV": -12.4, "upper_mark_eV": -9.6}, "Bi 6p": {"electrons_per_atom": 3.8, "centre_eV": -4.01, "lower_mark_eV": -5.6, "upper_mark_eV": -1.9}}, "states_at_the_fermi_level_per_eV_per_atom": 0.72, "mean_states_per_eV_per_atom_in_ranges_from_the_fermi_level": {"−1.5 to 0 eV": 1.19, "−0.3 to 0 eV": 0.86, "0 to 0.3 eV": 0.75, "0 to 1.5 eV": 1.07}, "shares_at_the_fermi_level_percent": {"Ti 3d": 87, "Ag 4d": 2, "Bi 6p": 1, "the rest": 10}, "states_at_the_fermi_level_per_eV_per_atom_of_its_element": {"Ti 3d": 0.83, "Ag 4d": 0.086, "Bi 6s": 0.007, "Bi 6p": 0.068}}, "ground_state": {"method": "r²SCAN", "program": "our DFT code", "energy_above_hull_meV_per_atom": 56, "magnetic_order": "antiferromagnetic"}, "notes_on_the_results": {"notes": ["Within 1.5 eV of the Fermi level the density of states, per eV and atom and averaged over about 0.1 eV, is highest (1.59) at −1.00 eV. It stays above half of that from −1.78 to −0.12 eV, which reaches beyond those 1.5 eV. Within 1.5 eV of the Fermi level it is lowest (0.70) at +0.10 eV.", "The remaining notes are on the crystal's structure and ground state.", "Against the structure on which the magnetic orders were first compared, the lowest one's relaxation shifts atoms by up to 0.11 Å."]}, "run_times": {"this_property": ["Our DFT code, r²SCAN single point with density of states (16 atoms, 192 k-points, 1,078-point k-mesh for the density of states, spin-polarised): 2.7 min on 16 vCPUs (AMD EPYC)."]}}